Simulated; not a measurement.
{"property": "adsorption energy beyond DFT", "adsorbate": "aniline", "adsorbate_name": "aniline", "adsorbate_formula": "C6H7N", "surface": "a free monolayer of MoS₂", "series": ["Adsorption of ammonia and the primary amines, RNH2, on a free monolayer of MoS₂, changing the group R", "Adsorption of substituted benzenes on a free monolayer of MoS₂, changing the substituent", "Adsorption of aniline on layered materials, changing the material"], "definition": "The energy of the slab with one adsorbate, less those of the relaxed clean slab and the free adsorbate, so that a negative one means binding. It has no zero-point, thermal or spin–orbit term.", "slab": "The sheet has the bulk crystal's lattice, and one atom is held so that it can't drift. Its cell has 32 S and 16 Mo, and one adsorbate on one side, which is 0.72 per nm².", "structures": "A value beyond DFT is from single points on r²SCAN+rVV10's lattice and structures, and not at its own minimum. The structure with the adsorbate is the lowest found in which it stays whole, from poses that learned potentials proposed. No atom of it is within bonding distance of the surface, and it has no ordinary hydrogen bond.", "methods": {"RPA": "Exact exchange and the RPA's correlation on PBEsol's orbitals, with PAW, cutoffs of 570 eV for the orbitals and 200 eV for the response, and the DFT code's own corrections for that cutoff and for the mesh. It takes the whole slab, without spin, in a cell 18 Å high, with the k-point (0.5, 0.5), and the free adsorbate in a box. rSE adds renormalised single excitations.", "the functionals": "Plane-wave PAW DFT, with a dipole correction and Gaussian smearing of 0.01 eV, extrapolated to none. r²SCAN+rVV10 relaxed the slabs at a cutoff of 570 eV with a shifted 2×2 mesh. rev-vdW-DF2, RPBE-D3, HSE06-D3 and ωB97M-V are self-consistent single points on those structures, at 510 eV (570 for ωB97M-V). D3 is the dftd3 library's, with zero damping for RPBE and Becke–Johnson damping for HSE06. The free adsorbate is in a box, at Γ, relaxed from a conformer that the learned potential OrbMol chose. The DFT code's cutoffs are the middle of a smooth edge, and its single points have its search for lower electronic states. The slab's runs have no spin, and that with the adsorbate was tested for a magnetic state."}, "known_errors": {"beyond DFT": "This sort of face and adsorbate is unchecked against measurements. In 76 adsorptions on covalent faces, mostly weak ones (with a median of 0.4 eV), correcting a cluster to CCSD(T) moved RPA+rSE by 0.03 eV (6%) on average, and the RPA alone lay 0.09 eV (17%) from the result. In tests of convergence alone, a finer mesh or a higher response cutoff moved the RPA by 0.01 eV (1%) on average.", "the functionals": "Against 9 measured energies of hydrocarbons, N₂ and CO on graphite or graphene, r²SCAN+rVV10 passed our check. It missed them by 0.01 eV on average (3% of their mean), and changes between like cases by 0.02 eV (7%). The other methods' errors in the energies were 6% in rev-vdW-DF2 and 6% in RPBE-D3. No other layered crystal was checked, so this case counts as unchecked. In 76 adsorptions of molecules on silicon and, less often, its oxide and nitride, mostly weak ones, the mean differences from our values corrected to CCSD(T) were 8% (0.05 eV) for r²SCAN+rVV10, 10% for rev-vdW-DF2, 12% for ωB97M-V, 15% for RPBE-D3 and 17% for HSE06-D3. In 70 random cases, two searches that were at least as thorough as this one differed by over 0.05 eV in five (by up to 1.2 eV, or about 50%), and in a sixth only one of them found a minimum with the molecule whole. So a lower structure is missed in a few per cent or more. In 25 cases, 1.3 to 2 times the area moved the energy by 0.02 eV on average (1%), and 0.19 at most. In 27 cases on nine crystalline faces, a slab half as thick again moved it by 0.01 eV on average (1%) and 0.08 at most, but on rutile TiO₂(110) the thickness moved it by up to 0.3 eV (12%)."}, "adsorption_energy_eV": {"RPA+rSE": -0.64, "RPA": -0.53, "r²SCAN+rVV10": -0.64, "rev-vdW-DF2": -0.61, "RPBE-D3": -0.68, "HSE06-D3": -0.85, "ωB97M-V": -0.75}, "agreement": "All the methods agree on the sign.", "parts_of_RPA+rSE_eV": {"without_correlation": 0.6, "RPA_correlation": -1.13, "single_excitations": -0.11}, "structure": {"about": "In Å, from the slab's nearest atom, with z along the outward normal.", "cell_ang": [[12.693, 0.0, 0.0], [-6.346, 10.992, 0.0], [0.0, 0.0, 24.0]], "adsorbate": ["N -1.54 -0.17 3.16", "C -1.57 1.21 3.10", "C -2.79 1.90 3.10", "C -2.82 3.28 3.11", "C -1.63 4.02 3.12", "C -0.42 3.34 3.11", "C -0.38 1.95 3.10", "H -0.69 -0.61 2.84", "H -2.36 -0.65 2.84", "H -3.72 1.33 3.10", "H -3.77 3.79 3.11", "H -1.66 5.10 3.13", "H 0.51 3.90 3.12", "H 0.57 1.44 3.10"], "nearest_atoms_of_the_slab": ["S 0.00 0.00 0.00", "S -3.17 0.00 0.00", "S -1.59 2.74 -0.01", "S -4.76 2.74 0.00", "S 1.58 2.74 0.00", "S -3.17 5.49 0.01", "S 0.00 5.49 0.01", "S -1.59 -2.75 0.01", "S 1.58 -2.75 0.01", "S -4.76 -2.75 0.01"]}, "run_times": ["the RPA on PBEsol's orbitals, in the DFT code, 3 runs (14 to 62 atoms): 38 to 45 s each on one H200."]}